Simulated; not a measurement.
{"what": "The passage of one Rh atom through monolayer 1T-SnS₂ with two S vacancies, one in each face and as close as they can be.", "series": ["Metals through monolayer 1T-SnS₂ with two S vacancies, one in each face and as close as they can be (the metal changes)", "Rh through openings in monolayer 1T-SnS₂ (the opening changes)", "Rh through sheets with two chalcogen vacancies, one in each face and as close as they can be (the sheet changes)"], "method": "Plane-wave PAW DFT in our DFT code, with a smooth cutoff about 450 eV, Gaussian smearing of 0.01 eV, a dipole correction and a search for lower electronic states at each minimum and top. Structures, and every value that names no other method, are from r²SCAN+rVV10 on Γ alone, at its own lattice constant. The values of HSE06+rVV10, rev-vdW-DF2, RPBE are single points at those structures, and not their own minima or saddles. HSE06's rVV10 has our DFT code's own fitted damping. RPBE has no dispersion. Each value under energies includes the change that r²SCAN+rVV10 gave on a Γ-centred 3×3 k-mesh. The periodic cell is neutral, with one guest, and the sheet free-standing, with no substrate, metal film or field. Energies are static, with no zero-point or thermal terms, and with collinear spin and no spin–orbit coupling.", "search": "The learned potential PET-MAD-S 1.6 proposed the structures: it dropped the atom on up to ten spots of each face (or of one, where they're alike) and put it at 16 random places in the sheet, all within 3.4 Å of the defect's middle, and relaxed 13 ways through, of which 2 had their minima relaxed in DFT. The minima and tops given here were then relaxed in r²SCAN+rVV10, with every atom free and the cell fixed, the tops by a climbing elastic band. The atom was also dropped into the widest channel in r²SCAN+rVV10 itself. The path is the lowest over all those hops, which may be joined through copies by symmetry. Hops that looked far lower than the highest weren't climbed. No path was tried on which the atom stays behind in place of one of the sheet's, so a lower route may exist.", "lab_check": "The barriers are unchecked, as we found no measured one for a metal's passage through a known opening. Against related measurements, mostly on supported sheets or bulk crystals, r²SCAN+rVV10 missed two of our marks. Taking a top under the free atom's energy plus 0.3 eV as passable, it gave 4 of 5 reported outcomes (3 of them inferred with DFT's help), but not the only one that was blocked, Au at bilayer silica. For K on graphene it gave a binding 46% (0.46 eV) stronger, and a height just over 7% lower, than those on graphite, against marks of 25% and 7%. It met our marks on 6 bond lengths in graphene's holes (1.2% off on average; 4 are EXAFS fits of N-doped carbon powders) and on adatoms' sites and magnetism (5 of 6 right, but not Co's site).", "known_errors": "The search can miss a lower path or minimum. A second one, with other random starts and twice the effort, moved 5 of 58 random cases' barriers by over 0.1 eV: one down by 0.4 eV (53%), and four up by 8 to 14%. Another learned potential led DFT to a barrier over 0.1 eV lower in 2 of 27 (by 4 to 5%), and to such a deeper minimum in 1 of 28 (by 7% of its binding). Cells about twice as large moved 10 barriers by 0.05 eV on average (1.5% of their mean, but 45% of the smallest), and their binding energies by up to 7%, though the cases that depend most on the k-mesh weren't among them. In 4 cases VASP, on the same structures, differed by up to 0.02 eV in the barrier (at most 8%) and up to 0.13 eV in the binding energy (29% of that one).", "definitions": "A minimum counts if the guest has pulled none of the sheet's atoms from its place and lies within 4.2 Å of the defect's axis, or else only where no other was found. A landing is the lowest such one that an atom dropped from that side relaxed into, which can lie within the sheet, or at which the proposed paths stopped at over 2.0 Å from the middle on that side, if the way from there has the same top. A barrier is the path's top over that landing, so it leaves out the energy to get away again afterwards. The binding energy is the free atom's and the empty sheet's, less that of the deepest minimum that counts, which needn't lie on the path. A height is over the sheet's middle plane, as that lies about the atom. The solid metal is fcc Rh. An atom is out of its place if it has lost over half of its bonds or, except at a landing, if the guest has taken its site. Such exchanges weren't searched for, and can lie much deeper.", "empty_sheet": {"cell": "Sn16S30", "unstrained_lattice_constant_A": 3.655, "faces_are_alike": true, "widest_straight_channel_radius_to_the_nuclei_A": 2.09, "cell_moment_muB": {"r²SCAN+rVV10": 0.0, "HSE06+rVV10": 0.0, "rev-vdW-DF2": 0.0, "RPBE": 0.0}, "highest_filled_and_lowest_empty_level_from_the_upper_vacuum_eV": {"r²SCAN+rVV10": [-6.17, -5.03], "HSE06+rVV10": [-6.42, -4.85]}, "about": "This is the lowest form that was found from starts near the plain cut. One whose atoms have hopped to other sites could be lower.", "largest_move_as_the_opening_relaxed_A": 0.64}, "free_atom_moment_muB": {"r²SCAN+rVV10": 3.0, "HSE06+rVV10": 3.0, "rev-vdW-DF2": 3.0, "RPBE": 3.0}, "energies": {"barrier_from_above_eV": {"r²SCAN+rVV10": 2.23, "HSE06+rVV10": 2.29, "rev-vdW-DF2": 2.01, "RPBE": 1.93}, "binding_energy_eV": {"r²SCAN+rVV10": 6.11, "HSE06+rVV10": 5.79, "rev-vdW-DF2": 6.12, "RPBE": 5.04}, "top_over_the_free_atom_eV": {"r²SCAN+rVV10": -3.87, "HSE06+rVV10": -3.51, "rev-vdW-DF2": -4.11, "RPBE": -3.11}, "deepest_minimum_over_the_solid_metal_eV": {"r²SCAN+rVV10": -0.32}, "top_over_the_solid_metal_eV": {"r²SCAN+rVV10": 1.91}, "deepest_minimum_over_an_adatom_on_the_perfect_sheet_eV": {"r²SCAN+rVV10": -1.47, "HSE06+rVV10": -1.6, "rev-vdW-DF2": -0.99, "RPBE": -0.98}, "top_over_an_adatom_on_the_perfect_sheet_eV": {"r²SCAN+rVV10": 0.76, "HSE06+rVV10": 0.68, "rev-vdW-DF2": 1.02, "RPBE": 0.95}}, "agreement": {"barrier_from_above": "The 4 functionals span 0.36 eV (16% of r²SCAN+rVV10's value), and agree on the sign.", "binding_energy": "The 4 functionals span 1.08 eV (18% of r²SCAN+rVV10's value), and agree on the sign.", "top_over_the_free_atom": "The 4 functionals span 1.00 eV (26% of r²SCAN+rVV10's value), and agree on the sign."}, "rates": {"about": "log₁₀ of the passages a second of an atom at the upper landing, by Arrhenius's law with an assumed, and not calculated, attempt frequency of 10¹³ per second. It leaves out getting away on the far side, and the atom's leaving by easier ways.", "at_100_C": {"r²SCAN+rVV10": -17.1, "HSE06+rVV10": -17.9, "rev-vdW-DF2": -14.1, "RPBE": -13.1, "spread_in_decades": 4.9}, "at_400_C": {"r²SCAN+rVV10": -3.7, "HSE06+rVV10": -4.1, "rev-vdW-DF2": -2.0, "RPBE": -1.4, "spread_in_decades": 2.7}}, "landing_from_above": {"height_A": 0.8, "nearest_neighbours_A": {"S": [2.39, 2.39], "Sn": [2.48, 2.5, 2.5]}, "guest_hirshfeld_moment_muB": 0.03, "guest_bader_charge_e": -0.24, "sheet_bonds_made": ["S–Sn from 2.97 to 2.49 Å"], "largest_move_of_a_sheet_atom_A": 0.92, "cell_moment_muB": {"r²SCAN+rVV10": 1.0, "HSE06+rVV10": 1.0, "rev-vdW-DF2": 1.0, "RPBE": 1.0}, "highest_filled_and_lowest_empty_level_from_the_upper_vacuum_eV": {"r²SCAN+rVV10": [-5.9, -5.38], "HSE06+rVV10": [-6.1, -5.22]}}, "top_of_the_path": {"height_A": 0.37, "nearest_neighbours_A": {"Sn": [2.48, 2.49, 2.55], "S": [2.53]}, "guest_hirshfeld_moment_muB": 0.04, "guest_bader_charge_e": -0.31, "sheet_bonds_opened": ["S–Sn from 2.54 to 3.59 Å"], "sheet_bonds_made": ["S–Sn from 2.97 to 2.49 Å"], "largest_move_of_a_sheet_atom_A": 1.17, "cell_moment_muB": {"r²SCAN+rVV10": 1.0, "HSE06+rVV10": 1.0, "rev-vdW-DF2": 1.0, "RPBE": 1.0}, "highest_filled_and_lowest_empty_level_from_the_upper_vacuum_eV": {"r²SCAN+rVV10": [-5.82, -5.27], "HSE06+rVV10": [-6.07, -5.12]}, "energy_of_bending_the_sheet_alone_eV": 1.58}, "path": {"about": "From above to below, in r²SCAN+rVV10, without the finer mesh. Energies count from the landing from above, and the images' include the smearing's entropy.", "steps": [{"minimum_eV": 0.0, "height_A": 0.8, "nearest_neighbours_A": {"S": [2.39, 2.39], "Sn": [2.48, 2.5, 2.5]}}, {"hop": "climbed", "top_eV": 1.84, "images_height_A": [0.8, 0.8, 1.13, 0.84, 1.35, 1.42, 1.43, 1.46], "images_eV": [0.0, 0.87, 1.51, 0.96, 1.53, 1.84, 1.41, 1.14], "images_cell_moment_muB": [1.0, 1.0, 1.0, 1.0, 1.0, 1.0, 1.0, 1.0], "its_dips_relaxed": [{"minimum_eV": 0.91, "height_A": 0.8, "nearest_neighbours_A": {"S": [2.39, 2.44], "Sn": [2.5, 2.68, 2.75]}}]}, {"minimum_eV": 1.14, "height_A": 1.46, "nearest_neighbours_A": {"S": [2.42, 2.42], "Sn": [2.48, 2.72, 2.73]}}, {"hop": "climbed", "top_eV": 2.23, "images_height_A": [1.46, 0.37, -0.36, -0.71, -0.8], "images_eV": [1.14, 2.23, 1.24, 0.2, 0.0], "images_cell_moment_muB": [1.0, 1.0, 1.0, 1.0, 1.0]}, {"minimum_eV": 0.0, "height_A": -0.8, "nearest_neighbours_A": {"S": [2.39, 2.39], "Sn": [2.48, 2.5, 2.5]}}], "crosses_this_far_from_the_axis_A": 1.1, "higher_paths_tops_eV": [2.27]}, "structures": {"about": "Cartesian positions in Å, from r²SCAN+rVV10, of the guest and of 24 of the sheet's atoms about its way.", "cell": [[14.62, 0.0, 0.0], [-7.31, 12.662, 0.0], [0.0, 0.0, 17.0]], "empty": ["Sn -0.93 1.43 -0.62", "Sn -2.73 4.71 -0.12", "S -0.83 3.43 1.08", "S -2.94 2.68 -1.66", "Sn 2.73 -4.71 0.12", "Sn 0.93 -1.43 0.62", "S 2.94 -2.68 1.66", "S 0.83 -3.43 -1.08", "Sn 2.96 1.70 -0.58", "S 4.48 0.63 1.28", "S 2.75 -0.53 -1.54", "Sn 0.91 4.70 -0.26", "S 2.71 3.53 1.17", "S 1.10 2.77 -1.89", "Sn 4.54 -1.55 -0.04", "S 4.50 -3.69 -1.45", "S 4.83 2.78 -1.72", "Sn -4.54 1.55 0.04", "S -2.75 0.53 1.54", "S -4.48 -0.63 -1.28", "Sn -0.91 -4.70 0.26", "Sn -2.96 -1.70 0.58", "S -1.10 -2.77 1.89", "S -2.71 -3.53 -1.17"], "landing_from_above": ["Rh -0.92 -0.53 0.81", "Sn -0.83 1.73 -0.27", "Sn -2.74 4.76 0.00", "S -0.86 3.65 1.36", "S -2.80 2.63 -1.48", "Sn 2.75 -4.76 0.00", "Sn 1.08 -1.58 -0.28", "S 2.73 -2.57 1.36", "S 0.88 -3.74 -1.48", "Sn 2.82 1.63 -0.16", "S 4.58 0.50 1.42", "S 2.85 -0.56 -1.69", "Sn 0.94 4.77 -0.08", "S 2.72 3.72 1.41", "S 0.94 2.75 -1.69", "Sn 4.60 -1.58 -0.08", "S 4.56 -3.71 -1.51", "S 4.66 2.69 -1.48", "Sn -4.50 1.55 0.18", "S -2.90 0.39 1.77", "S -4.57 -0.52 -1.41", "Sn -0.91 -4.67 0.18", "Sn -2.98 -1.72 0.10", "S -1.11 -2.71 1.78", "S -2.74 -3.69 -1.41"], "top_of_the_path": ["Rh 1.26 0.76 0.14", "Sn -1.05 1.57 0.53", "Sn -2.72 4.74 0.10", "S -0.87 3.79 1.62", "S -2.63 2.50 -1.21", "Sn 2.74 -4.77 0.06", "Sn 0.89 -1.65 0.63", "S 2.96 -2.70 1.51", "S 0.85 -3.49 -1.17", "Sn 3.10 1.48 -1.46", "S 4.02 0.62 0.82", "S 2.96 -0.77 -2.25", "Sn 1.01 4.71 0.00", "S 2.78 3.69 1.35", "S 0.92 2.60 -1.55", "Sn 4.51 -1.59 -0.35", "S 4.55 -3.83 -1.54", "S 4.92 2.93 -1.92", "Sn -4.62 1.58 0.16", "S -2.93 0.58 1.84", "S -4.55 -0.47 -1.33", "Sn -0.93 -4.74 0.19", "Sn -2.79 -1.60 0.27", "S -0.96 -2.77 1.86", "S -2.70 -3.68 -1.32"]}, "run_times": ["relaxation with r²SCAN+rVV10 in our DFT code (3 atoms): 7 s on 8 vCPUs (AMD EPYC).", "starting structures, relaxed by the learned potential PET-MAD-S 1.6 (46 atoms): 40 s on 4 vCPUs (AMD EPYC).", "r²SCAN+rVV10 relaxations in our DFT code, with searches for lower electronic states, 27 runs (46 to 47 atoms): 23 to 261 s each on 16 vCPUs (AMD EPYC, Intel Xeon).", "a search for resting places and paths, by the learned potential PET-MAD-S 1.6 (47 atoms): 641 s on 8 vCPUs (AMD EPYC).", "r²SCAN+rVV10 climbing elastic band in our DFT code, with a search for lower electronic states at its top, 5 runs (47 atoms): 327 to 1,418 s each on 16 vCPUs (AMD EPYC, Intel Xeon).", "single points in our DFT code, with searches for lower electronic states, by r²SCAN+rVV10, rev-vdW-DF2, RPBE, 4 runs (1 to 47 atoms): 60 to 612 s each on 16 vCPUs (AMD EPYC, Intel Xeon).", "HSE06+rVV10 single point in our DFT code, started from r²SCAN+rVV10's, with searches for lower electronic states, 4 runs (1 to 47 atoms): 14 to 43 s each on one H200.", "single points in our DFT code, with searches for lower electronic states, by r²SCAN+rVV10 (46 atoms): 249 s on 16 vCPUs (AMD EPYC).", "r²SCAN+rVV10 relaxation of the solid metal in our DFT code (1 atoms): 10 s on 8 vCPUs (AMD EPYC)."]}